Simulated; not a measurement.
{"formula": "SbS", "space_group": "P-3m1", "property": "Mössbauer parameters", "of": {"nucleus": "121Sb"}, "method": {"name": "r²SCAN+rVV10", "program": "dft", "known_error": "In our tests its isomer shifts missed 16 measured ones by 0.5 mm/s on average, and its quadrupole couplings missed 83 measured ones of various elements, three of them Sb's, by 10% in the median."}, "notes": ["The parameters are for atoms at rest. Velocities are for the γ ray of 37.13 keV. The coupling is eQVzz, for the ground level's tabulated quadrupole moment Q of −543 mb (Stone, IAEA, INDC(NDS)-0833, 2021). A site's number counts its element's sites in the structure's order.", "The isomer shift is against InSb, from the density at the nucleus by a straight line that is fitted to the measured shifts of 16 sites. In our tests that line put InSb itself at +0.47 mm/s, and not at zero. How well it ranks similar crystals hasn't been tested.", "Spin–orbit coupling is left out, which can move the gradients at and beside Sb. In our tests it moved some heavy elements' by next to nothing, and Bi's in Bi₂Se₃ by over half."], "caution": "The crystal's structure or ground state is in some doubt; see the notes after the results.", "structure": {"cell": {"a": 3.955, "c": 22.839}, "sites": [["Sb", "2c", 0, 0, 0.1216], ["Sb", "2d", "1/3", "2/3", 0.2769], ["Sb", "2d", "1/3", "2/3", 0.5365], ["S", "2c", 0, 0, 0.3389], ["S", "2d", "1/3", "2/3", 0.0609], ["S", "2d", "1/3", "2/3", 0.8001]], "relaxed_in": "r²SCAN+rVV10", "starting_structure": "a calculated one from the Alexandria database"}, "values": {"sites": {"Sb1": {"isomer_shift_mm_per_s": -7.93, "quadrupole_coupling_mm_per_s": 0.94, "Vzz_1e21_V_per_m2": -2.14, "asymmetry": 0, "Vzz_axis": "along c"}, "Sb2": {"isomer_shift_mm_per_s": -7.93, "quadrupole_coupling_mm_per_s": 0.71, "Vzz_1e21_V_per_m2": -1.63, "asymmetry": 0, "Vzz_axis": "along c"}, "Sb3": {"isomer_shift_mm_per_s": -2.71, "quadrupole_coupling_mm_per_s": 2.6, "Vzz_1e21_V_per_m2": -5.92, "asymmetry": 0, "Vzz_axis": "along c"}}, "mean_isomer_shift_mm_per_s": -6.19}, "ground_state": {"method": "r²SCAN+rVV10", "program": "dft", "energy_above_hull_meV_per_atom": 79, "magnetic_order": "none"}, "notes_on_the_results": {"notes": ["By Löwdin's projections, Sb1's valence shell holds 1.93 s and 2.33 p electrons, of which the p orbital along the axis of Vzz holds 0.79 electrons, and the two across it 0.77 each on average; Sb2's valence shell holds 1.93 s and 2.34 p electrons, of which the p orbital along the axis of Vzz holds 0.79 electrons, and the two across it 0.78 each on average; Sb3's valence shell holds 1.81 s and 3.12 p electrons, of which the p orbital along the axis of Vzz holds 1.12 electrons, and the two across it 1.00 each on average. These counts move charge from anions to cations, so they compare only between sites with like neighbours, and to about 0.03 electron. In our tests an imbalance of under 0.2 electron followed the gradient poorly. In a few test crystals an s electron was worth about −19 mm/s of shift, and a p electron +1.", "The remaining notes are on the crystal's structure and ground state.", "Another structure of this formula, one built by analogy with a form of AsS, in space group C2/c, made of separate Sb₄S₄ molecules, lies 52 meV per atom below the crystal.", "The ground state's bands, in r²SCAN+rVV10, touch or overlap only slightly, and that functional can close a real gap."]}, "run_times": {"this_property": ["r²SCAN+rVV10 single point with electric field gradients, 2 runs (12 atoms): 11 s (441 k-points) and 16 s (768 k-points) on 16 vCPUs (AMD EPYC).", "r²SCAN+rVV10 single point (12 atoms, 441 k-points): 13 s on 16 vCPUs (AMD EPYC).", "Together these used 11 vCPU-minutes."]}}